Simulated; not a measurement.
{"formula": "IrAuZn", "space_group": "P4/nmm", "property": "electric field gradients and quadrupole couplings", "method": {"name": "r²SCAN", "program": "dft", "known_error": "These runs use's own PAW data, which differ from the ground state's."}, "notes": ["The gradients are for atoms at rest. Vzz is the tensor's principal value of largest size. A coupling is the size of eQVzz/h, for the isotope's tabulated quadrupole moment Q (Stone, IAEA, INDC(NDS)-0833, 2021).", "Spin–orbit coupling is left out, which can move the gradients at and beside Ir and Au. In our tests it moved some heavy elements' by next to nothing, and Bi's in Bi₂Se₃ by over half."], "caution": "Some of these results are doubtful; see the notes after them.", "values": {"sites": {"Ir": {"Vzz_1e21_V_per_m2": 1.44, "asymmetry": 0.0, "isotope": "191Ir", "quadrupole_coupling_size_MHz": 28.5, "highest_NQR_line_MHz": 14.2}, "Au": {"Vzz_1e21_V_per_m2": 11.6, "asymmetry": 0.0, "Vzz_axis": "along c", "isotope": "197Au", "quadrupole_coupling_size_MHz": 154, "highest_NQR_line_MHz": 76.8}, "Zn": {"Vzz_1e21_V_per_m2": -2.4, "asymmetry": 0.0, "isotope": "67Zn", "quadrupole_coupling_size_MHz": 7.09, "highest_NQR_line_MHz": 2.13}}}, "structure": {"origin_choice": 2, "cell": {"a": 2.775, "c": 11.774}, "sites": [["Ir", "2c", 0.25, 0.25, 0.0769], ["Au", "2c", 0.25, 0.25, 0.3992], ["Zn", "2c", 0.25, 0.25, 0.768]], "relaxed_in": "r²SCAN", "starting_structure": "a calculated one from the Alexandria database"}, "ground_state": {"method": "r²SCAN", "program": "dft", "energy_above_hull_meV_per_atom": 26, "magnetic_order": "none"}, "notes_on_the_results": {"notes": ["By Löwdin's projections in the DFT code, Au's d orbitals hold 9.77 electrons, and dxy + dx²−y² − (dxz + dyz)/2 − dz² is −0.02, with z along the axis of Vzz. These counts move charge from anions to cations, so they compare only between sites with like neighbours, and to about 0.03 electron. A positive imbalance makes Vzz more positive, but uneven p orbitals, which aren't counted, often outweigh it.", "The gradient at Au is less sure than the known error says. Those of linear gold(I) were 11 to 38% too small, and those of square-planar gold(III) up to 1.9 mm/s off, most of all where the measured one is near zero.", "The gradient at Ir is less sure than the known error says.", "At Ir and Zn, a coarser mesh of k-points may change the gradient by up to a quarter, or by 0.04 × 10²¹ V/m² where it is small."]}, "run_times": {"this_property": ["r²SCAN single point with electric field gradients (6 atoms, 4,410 k-points): 28 s on 4 vCPUs (Intel Xeon).", "r²SCAN single point with electric field gradients on a coarser k-mesh as a check (6 atoms, 2,048 k-points): 18 s on 4 vCPUs (Intel Xeon).", "r²SCAN single point (6 atoms, 972 k-points): 19 s on 4 vCPUs (AMD EPYC).", "Together these used 4.3 vCPU-minutes."]}}